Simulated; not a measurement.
{"formula": "CsPdAlF6", "space_group": "Pnma", "property": "infrared spectrum", "method": {"name": "r²SCAN, from the harmonic vibrations at Γ and the Born charges, with those charges from Berry phases, and with the electronic permittivity in HSE06", "program": "dft", "known_error": "In our tests of r²SCAN on 200 measured infrared and Raman lines of 41 crystals, half of the frequencies were within 1.6% and nine in ten within 7%, soft ones worst, but no intensity was compared with a measurement; none of those tests was on a magnet."}, "notes": ["In our tests HSE06's electronic permittivity was 5% below the measured one in MnO, and 7 to 25% below PBEsol+U's in four oxides.", "By symmetry, the optical modes are 14Ag + 10B1g + 14B2g + 10B3g, seen in Raman spectra alone; 16B1u + 12B2u + 16B3u, seen in infrared spectra alone; and 13Au, seen in neither.", "Only a few kinds of bond are examined in naming a mode's motion, so it may also stretch others.", "The lines are at their harmonic, transverse frequencies. Stability away from Γ wasn't calculated. Intensities are areas, averaged over directions and for a mole of the formula as it's written. A relative one has the largest as 100, and is null where symmetry forbids the line. Brackets give the direction of the field that is absorbed. Only the main shares of the kinetic energy are given.", "The remaining notes are on the crystal's structure and ground state.", "r²SCAN can choose the wrong magnetic order, or give one to a crystal that really has none."], "caution": "Some of these results are doubtful; see the notes after them.", "values": {"infrared_active_lines": 44, "strongest_line_cm-1": 584, "its_intensity_km_per_mol": 491, "total_intensity_km_per_mol": 2578, "highest_polar_longitudinal_frequency_cm-1": 688, "lines": [{"frequency_cm-1": 9, "symmetry": "Ag", "relative_intensity": null, "raman_active": true, "kinetic_energy": "F 47%, Cs 28%, Pd 25%"}, {"frequency_cm-1": 33, "symmetry": "Au", "relative_intensity": null, "raman_active": false, "kinetic_energy": "Cs 92%"}, {"frequency_cm-1": 43, "symmetry": "B3g", "relative_intensity": null, "raman_active": true, "kinetic_energy": "Cs 94%"}, {"frequency_cm-1": 49, "symmetry": "Ag", "relative_intensity": null, "raman_active": true, "kinetic_energy": "Cs 67%, F 21%"}, {"frequency_cm-1": 49, "symmetry": "B1g", "relative_intensity": null, "raman_active": true, "kinetic_energy": "Cs 97%"}, {"frequency_cm-1": 50, "symmetry": "B2u (∥ b)", "relative_intensity": 5, "raman_active": false, "kinetic_energy": "Cs 64%, F 19%"}, {"frequency_cm-1": 53, "symmetry": "B2g", "relative_intensity": null, "raman_active": true, "kinetic_energy": "Cs 56%, F 44%"}, {"frequency_cm-1": 54, "symmetry": "B2g", "relative_intensity": null, "raman_active": true, "kinetic_energy": "Cs 84%"}, {"frequency_cm-1": 56, "symmetry": "B3u (∥ a)", "relative_intensity": 0, "raman_active": false, "kinetic_energy": "Cs 98%"}, {"frequency_cm-1": 56, "symmetry": "B3u (∥ a)", "relative_intensity": 3, "raman_active": false, "kinetic_energy": "Cs 65%, Pd 20%"}, {"frequency_cm-1": 58, "symmetry": "B1u (∥ c)", "relative_intensity": 0, "raman_active": false, "kinetic_energy": "Cs 92%"}, {"frequency_cm-1": 60, "symmetry": "Ag", "relative_intensity": null, "raman_active": true, "kinetic_energy": "Cs 100%"}, {"frequency_cm-1": 61, "symmetry": "B1u (∥ c)", "relative_intensity": 4, "raman_active": false, "kinetic_energy": "Cs 63%, F 18%, Pd 15%"}, {"frequency_cm-1": 67, "symmetry": "B2g", "relative_intensity": null, "raman_active": true, "kinetic_energy": "F 56%, Cs 44%"}, {"frequency_cm-1": 74, "symmetry": "Au", "relative_intensity": null, "raman_active": false, "kinetic_energy": "F 83%"}, {"frequency_cm-1": 84, "symmetry": "B1g", "relative_intensity": null, "raman_active": true, "kinetic_energy": "F 100%"}, {"frequency_cm-1": 90, "symmetry": "Ag", "relative_intensity": null, "raman_active": true, "kinetic_energy": "F 55%, Pd 41%"}, {"frequency_cm-1": 91, "symmetry": "B2g", "relative_intensity": null, "raman_active": true, "kinetic_energy": "F 51%, Pd 34%"}, {"frequency_cm-1": 95, "symmetry": "B1u (∥ c)", "relative_intensity": 0, "raman_active": false, "kinetic_energy": "F 76%, Al 17%"}, {"frequency_cm-1": 96, "symmetry": "B3g", "relative_intensity": null, "raman_active": true, "kinetic_energy": "F 82%, Pd 18%"}, {"frequency_cm-1": 100, "symmetry": "B3g", "relative_intensity": null, "raman_active": true, "kinetic_energy": "F 94%"}, {"frequency_cm-1": 104, "symmetry": "B1g", "relative_intensity": null, "raman_active": true, "kinetic_energy": "F 52%, Pd 48%"}, {"frequency_cm-1": 107, "symmetry": "Au", "relative_intensity": null, "raman_active": false, "kinetic_energy": "F 88%"}, {"frequency_cm-1": 112, "symmetry": "B3u (∥ a)", "relative_intensity": 0, "raman_active": false, "kinetic_energy": "Pd 66%, F 26%"}, {"frequency_cm-1": 116, "symmetry": "Ag", "relative_intensity": null, "raman_active": true, "kinetic_energy": "Pd 52%, F 47%"}, {"frequency_cm-1": 118, "symmetry": "Au", "relative_intensity": null, "raman_active": false, "kinetic_energy": "Pd 74%, F 23%"}, {"frequency_cm-1": 133, "symmetry": "B1u (∥ c)", "relative_intensity": 0, "raman_active": false, "kinetic_energy": "F 48%, Pd 45%"}, {"frequency_cm-1": 133, "symmetry": "B3u (∥ a)", "relative_intensity": 0, "raman_active": false, "kinetic_energy": "F 81%, Al 19%"}, {"frequency_cm-1": 135, "symmetry": "B2u (∥ b)", "relative_intensity": 0, "raman_active": false, "kinetic_energy": "F 85%, Al 15%"}, {"frequency_cm-1": 136, "symmetry": "B2g", "relative_intensity": null, "raman_active": true, "kinetic_energy": "F 53%, Pd 46%"}, {"frequency_cm-1": 136, "symmetry": "B2u (∥ b)", "relative_intensity": 0, "raman_active": false, "kinetic_energy": "F 79%"}, {"frequency_cm-1": 139, "symmetry": "B3g", "relative_intensity": null, "raman_active": true, "kinetic_energy": "Pd 60%, F 40%"}, {"frequency_cm-1": 146, "symmetry": "B3u (∥ a)", "relative_intensity": 9, "raman_active": false, "kinetic_energy": "Pd 57%, F 39%"}, {"frequency_cm-1": 148, "symmetry": "Au", "relative_intensity": null, "raman_active": false, "kinetic_energy": "F 84%"}, {"frequency_cm-1": 149, "symmetry": "Ag", "relative_intensity": null, "raman_active": true, "kinetic_energy": "F 100%"}, {"frequency_cm-1": 153, "symmetry": "B2g", "relative_intensity": null, "raman_active": true, "kinetic_energy": "F 99%"}, {"frequency_cm-1": 163, "symmetry": "B1u (∥ c)", "relative_intensity": 13, "raman_active": false, "kinetic_energy": "Pd 60%, F 37%"}, {"frequency_cm-1": 171, "symmetry": "B2u (∥ b)", "relative_intensity": 4, "raman_active": false, "kinetic_energy": "F 80%"}, {"frequency_cm-1": 181, "symmetry": "B1g", "relative_intensity": null, "raman_active": true, "kinetic_energy": "F 72%, Pd 26%"}, {"frequency_cm-1": 187, "symmetry": "B2g", "relative_intensity": null, "raman_active": true, "kinetic_energy": "Pd 70%, F 30%"}, {"frequency_cm-1": 195, "symmetry": "Ag", "relative_intensity": null, "raman_active": true, "kinetic_energy": "F 50%, Pd 50%"}, {"frequency_cm-1": 200, "symmetry": "Au", "relative_intensity": null, "raman_active": false, "kinetic_energy": "F 77%, Al 23%"}, {"frequency_cm-1": 208, "symmetry": "B1u (∥ c)", "relative_intensity": 0, "raman_active": false, "kinetic_energy": "F 99%"}, {"frequency_cm-1": 211, "symmetry": "B3u (∥ a)", "relative_intensity": 2, "raman_active": false, "kinetic_energy": "F 98%"}, {"frequency_cm-1": 216, "symmetry": "B3u (∥ a)", "relative_intensity": 0, "raman_active": false, "kinetic_energy": "F 99%"}, {"frequency_cm-1": 223, "symmetry": "B2u (∥ b)", "relative_intensity": 0, "raman_active": false, "kinetic_energy": "F 97%"}, {"frequency_cm-1": 232, "symmetry": "B1u (∥ c)", "relative_intensity": 0, "raman_active": false, "kinetic_energy": "F 99%"}, {"frequency_cm-1": 237, "symmetry": "B2u (∥ b)", "relative_intensity": 3, "raman_active": false, "kinetic_energy": "F 51%, Pd 29%, Al 20%"}, {"frequency_cm-1": 248, "symmetry": "Ag", "relative_intensity": null, "raman_active": true, "kinetic_energy": "F 100%"}, {"frequency_cm-1": 249, "symmetry": "B3g", "relative_intensity": null, "raman_active": true, "kinetic_energy": "F 100%"}, {"frequency_cm-1": 251, "symmetry": "Au", "relative_intensity": null, "raman_active": false, "kinetic_energy": "F 80%"}, {"frequency_cm-1": 254, "symmetry": "B3u (∥ a)", "relative_intensity": 0, "raman_active": false, "kinetic_energy": "F 99%"}, {"frequency_cm-1": 260, "symmetry": "B3u (∥ a)", "relative_intensity": 4, "raman_active": false, "kinetic_energy": "F 94%"}, {"frequency_cm-1": 264, "symmetry": "B1g", "relative_intensity": null, "raman_active": true, "kinetic_energy": "F 100%"}, {"frequency_cm-1": 266, "symmetry": "B1u (∥ c)", "relative_intensity": 0, "raman_active": false, "kinetic_energy": "F 99%"}, {"frequency_cm-1": 279, "symmetry": "B1g", "relative_intensity": null, "raman_active": true, "kinetic_energy": "F 88%"}, {"frequency_cm-1": 298, "symmetry": "B2g", "relative_intensity": null, "raman_active": true, "kinetic_energy": "F 86%"}, {"frequency_cm-1": 304, "symmetry": "Ag", "relative_intensity": null, "raman_active": true, "kinetic_energy": "F 100%"}, {"frequency_cm-1": 306, "symmetry": "B1u (∥ c)", "relative_intensity": 14, "raman_active": false, "kinetic_energy": "F 89%"}, {"frequency_cm-1": 307, "symmetry": "B3g", "relative_intensity": null, "raman_active": true, "kinetic_energy": "F 80%, Pd 20%"}, {"frequency_cm-1": 311, "symmetry": "B1u (∥ c)", "relative_intensity": 15, "raman_active": false, "kinetic_energy": "F 61%, Pd 39%"}, {"frequency_cm-1": 315, "symmetry": "B3g", "relative_intensity": null, "raman_active": true, "kinetic_energy": "F 100%"}, {"frequency_cm-1": 326, "symmetry": "Au", "relative_intensity": null, "raman_active": false, "kinetic_energy": "F 66%, Al 34%"}, {"frequency_cm-1": 330, "symmetry": "B3u (∥ a)", "relative_intensity": 0, "raman_active": false, "kinetic_energy": "F 91%"}, {"frequency_cm-1": 332, "symmetry": "B1g", "relative_intensity": null, "raman_active": true, "kinetic_energy": "F 89%"}, {"frequency_cm-1": 332, "symmetry": "B2u (∥ b)", "relative_intensity": 26, "raman_active": false, "kinetic_energy": "F 63%, Al 37%"}, {"frequency_cm-1": 334, "symmetry": "B2g", "relative_intensity": null, "raman_active": true, "kinetic_energy": "F 81%, Pd 19%"}, {"frequency_cm-1": 344, "symmetry": "Ag", "relative_intensity": null, "raman_active": true, "kinetic_energy": "F 99%"}, {"frequency_cm-1": 345, "symmetry": "B2g", "relative_intensity": null, "raman_active": true, "kinetic_energy": "F 100%"}, {"frequency_cm-1": 361, "symmetry": "B2g", "relative_intensity": null, "raman_active": true, "kinetic_energy": "F 95%"}, {"frequency_cm-1": 365, "symmetry": "Au", "relative_intensity": null, "raman_active": false, "kinetic_energy": "F 58%, Al 42%"}, {"frequency_cm-1": 368, "symmetry": "Ag", "relative_intensity": null, "raman_active": true, "kinetic_energy": "F 100%"}, {"frequency_cm-1": 377, "symmetry": "B2u (∥ b)", "relative_intensity": 0, "raman_active": false, "kinetic_energy": "F 72%, Al 28%"}, {"frequency_cm-1": 379, "symmetry": "B2g", "relative_intensity": null, "raman_active": true, "kinetic_energy": "F 100%"}, {"frequency_cm-1": 385, "symmetry": "B2u (∥ b)", "relative_intensity": 63, "raman_active": false, "kinetic_energy": "F 56%, Al 34%"}, {"frequency_cm-1": 394, "symmetry": "B3u (∥ a)", "relative_intensity": 0, "raman_active": false, "kinetic_energy": "F 75%, Al 25%"}, {"frequency_cm-1": 397, "symmetry": "B1u (∥ c)", "relative_intensity": 0, "raman_active": false, "kinetic_energy": "F 100%"}, {"frequency_cm-1": 399, "symmetry": "B1u (∥ c)", "relative_intensity": 6, "raman_active": false, "kinetic_energy": "F 65%, Al 29%"}, {"frequency_cm-1": 400, "symmetry": "Ag", "relative_intensity": null, "raman_active": true, "kinetic_energy": "F 84%, Pd 16%"}, {"frequency_cm-1": 401, "symmetry": "B3u (∥ a)", "relative_intensity": 54, "raman_active": false, "kinetic_energy": "F 83%, Pd 16%"}, {"frequency_cm-1": 403, "symmetry": "Au", "relative_intensity": null, "raman_active": false, "kinetic_energy": "F 66%, Al 24%"}, {"frequency_cm-1": 410, "symmetry": "B1g", "relative_intensity": null, "raman_active": true, "kinetic_energy": "F 100%", "motion": "stretches Al–F"}, {"frequency_cm-1": 415, "symmetry": "Ag", "relative_intensity": null, "raman_active": true, "kinetic_energy": "F 97%"}, {"frequency_cm-1": 419, "symmetry": "B1u (∥ c)", "relative_intensity": 0, "raman_active": false, "kinetic_energy": "F 72%, Al 28%"}, {"frequency_cm-1": 425, "symmetry": "B3u (∥ a)", "relative_intensity": 4, "raman_active": false, "kinetic_energy": "F 71%, Al 23%"}, {"frequency_cm-1": 427, "symmetry": "B3g", "relative_intensity": null, "raman_active": true, "kinetic_energy": "F 99%", "motion": "stretches Al–F"}, {"frequency_cm-1": 443, "symmetry": "B3g", "relative_intensity": null, "raman_active": true, "kinetic_energy": "F 100%", "motion": "stretches Al–F"}, {"frequency_cm-1": 453, "symmetry": "B1g", "relative_intensity": null, "raman_active": true, "kinetic_energy": "F 99%", "motion": "stretches Al–F"}, {"frequency_cm-1": 482, "symmetry": "B2g", "relative_intensity": null, "raman_active": true, "kinetic_energy": "F 100%"}, {"frequency_cm-1": 553, "symmetry": "B2g", "relative_intensity": null, "raman_active": true, "kinetic_energy": "F 98%", "motion": "stretches Al–F"}, {"frequency_cm-1": 560, "symmetry": "Ag", "relative_intensity": null, "raman_active": true, "kinetic_energy": "F 100%", "motion": "stretches Al–F"}, {"frequency_cm-1": 579, "symmetry": "B1u (∥ c)", "relative_intensity": 30, "raman_active": false, "kinetic_energy": "Al 88%", "motion": "stretches Al–F"}, {"frequency_cm-1": 583, "symmetry": "Au", "relative_intensity": null, "raman_active": false, "kinetic_energy": "Al 56%, F 44%", "motion": "stretches Al–F"}, {"frequency_cm-1": 584, "symmetry": "B3u (∥ a)", "relative_intensity": 100, "raman_active": false, "kinetic_energy": "Al 56%, F 44%", "motion": "stretches Al–F"}, {"frequency_cm-1": 584, "symmetry": "B2u (∥ b)", "relative_intensity": 0, "raman_active": false, "kinetic_energy": "Al 54%, F 46%", "motion": "stretches Al–F"}, {"frequency_cm-1": 585, "symmetry": "B1u (∥ c)", "relative_intensity": 99, "raman_active": false, "kinetic_energy": "Al 60%, F 40%", "motion": "stretches Al–F"}, {"frequency_cm-1": 586, "symmetry": "B3u (∥ a)", "relative_intensity": 0, "raman_active": false, "kinetic_energy": "Al 89%", "motion": "stretches Al–F"}, {"frequency_cm-1": 592, "symmetry": "B2u (∥ b)", "relative_intensity": 20, "raman_active": false, "kinetic_energy": "Al 54%, F 46%", "motion": "stretches Al–F"}, {"frequency_cm-1": 592, "symmetry": "Au", "relative_intensity": null, "raman_active": false, "kinetic_energy": "Al 52%, F 48%", "motion": "stretches Al–F"}, {"frequency_cm-1": 633, "symmetry": "B1u (∥ c)", "relative_intensity": 0, "raman_active": false, "kinetic_energy": "Al 51%, F 49%", "motion": "stretches Al–F"}, {"frequency_cm-1": 639, "symmetry": "B3g", "relative_intensity": null, "raman_active": true, "kinetic_energy": "F 100%", "motion": "stretches Al–F"}, {"frequency_cm-1": 644, "symmetry": "B1g", "relative_intensity": null, "raman_active": true, "kinetic_energy": "F 99%", "motion": "stretches Al–F"}, {"frequency_cm-1": 646, "symmetry": "Au", "relative_intensity": null, "raman_active": false, "kinetic_energy": "F 77%, Al 23%", "motion": "stretches Al–F"}, {"frequency_cm-1": 646, "symmetry": "B2u (∥ b)", "relative_intensity": 47, "raman_active": false, "kinetic_energy": "F 77%, Al 23%", "motion": "stretches Al–F"}, {"frequency_cm-1": 676, "symmetry": "B3u (∥ a)", "relative_intensity": 0, "raman_active": false, "kinetic_energy": "Al 55%, F 44%", "motion": "stretches Al–F"}]}, "structure": {"cell": {"a": 7.562, "b": 7.18, "c": 10.208}, "sites": [["Cs", "4c", 0.0009, 0.25, 0.3578], ["Pd", "4c", 0.2491, 0.25, 0.7496], ["Al", "4a", 0, 0, 0], ["F", "4c", 0.0008, 0.25, 0.0222], ["F", "4c", 0.4989, 0.25, 0.8482], ["F", "8d", 0.1676, 0.0172, 0.8754], ["F", "8d", 0.1696, 0.518, 0.1231]], "relaxed_in": "r²SCAN", "starting_structure": "a calculated one from the Materials Project"}, "ground_state": {"method": "r²SCAN", "program": "dft", "energy_above_hull_meV_per_atom": 0, "magnetic_order": "antiferromagnetic"}, "notes_on_the_results": {"notes": ["The second strongest line, at 585 cm⁻¹, is 99% as strong as the strongest, so a small error could make them change places.", "The Born charges, as means over directions and each element's atoms, are 1.33 for Cs, 2.23 for Pd, 3.14 for Al and −1.12 for F. A line's dipole needn't follow from the mean Born charges, since their principal values run from −1.89 to −0.61 for F.", "The lowest vibration at Γ, at 9 cm⁻¹, is too near zero to tell whether the crystal would distort.", "The remaining notes are on the crystal's structure and ground state.", "The crystal's structure is within 0.1 Å of space group Imma.", "Without a U, the gap in r²SCAN of a compound with moments on an open d shell can be several times too narrow."]}, "run_times": {"this_property": ["r²SCAN finite-difference Γ-point phonons with their ground state (36 atoms, 36 k-points, spin-polarised): 42 min on 16 vCPUs (Intel Xeon).", "r²SCAN single point with Berry-phase polarisation, 32 runs (36 atoms, 48 k-points, spin-polarised): 23 s to 1.7 min each on 16 vCPUs, summing to 32 min.", "HSE06 single point (36 atoms, 8 k-points, spin-polarised): 92 s on 16 vCPUs (Intel Xeon).", "HSE06 DFPT permittivity and Born charges with their ground state (36 atoms, 8 k-points, further k-points of its own for the field's response, spin-polarised): 9.4 min on 32 vCPUs (Intel Xeon).", "Together these used 25 vCPU-hours."]}}